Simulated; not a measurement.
{"formula": "SrPtCuSb2", "space_group": "P4/nmm", "property": "plasma frequency and Fermi velocity", "method": {"name": "r²SCAN", "program": "The DFT code and BoltzTraP2 26.3.1", "known_error": "In our tests on 28 metals, its plasma frequencies missed the measured ones by 13% in the median and were mostly too high, most of all in the magnets Fe and FeSn, at 1.7 and 2.6 times the measured."}, "notes": ["BoltzTraP2 interpolated the bands from 594 irreducible k-points. The sums over the Fermi surface are at 300 K, without spin–orbit coupling. The plasma frequency is Drude's, unscreened. All electrons are taken to have one mean free path λ, which isn't calculated. Correlations that make electrons heavier are left out."], "structure": {"origin_choice": 2, "cell": {"a": 4.611, "c": 10.845}, "sites": [["Sr", "2c", 0.25, 0.25, 0.242], ["Pt", "2c", 0.25, 0.25, 0.6273], ["Cu", "2a", 0.75, 0.25, 0], ["Sb", "2b", 0.75, 0.25, 0.5], ["Sb", "2c", 0.25, 0.25, 0.873]], "relaxed_in": "r²SCAN", "starting_structure": "a calculated one from the Open Quantum Materials Database"}, "values": {"plasma_frequency_eV": 3.93, "rms_fermi_velocity_1e5_m_per_s": 6.83, "resistivity_times_mean_free_path_1e-16_ohm_m2": 22.9, "lowest_plasma_frequency_eV": 2.59, "highest_plasma_frequency_eV": 4.45, "resistivity_times_mean_free_path_along_best_axis_1e-16_ohm_m2": 18.3, "resistivity_times_mean_free_path_along_worst_axis_1e-16_ohm_m2": 45.2}, "ground_state": {"method": "r²SCAN", "program": "dft", "energy_above_hull_meV_per_atom": 36, "magnetic_order": "none"}, "notes_on_the_results": {"notes": ["The plasma frequency is 4.45 eV in the ab plane and 2.59 along c, with a root mean square of 3.93. On their own k-mesh, these sums have 0.29 states per eV and atom at the Fermi level.", "The resistivity times λ is 18.3 × 10⁻¹⁶ Ω m² in the ab plane and 45.2 along c, with a harmonic mean of 22.9."]}, "run_times": {"this_property": ["r²SCAN single point with band energies (10 atoms, 196 k-points, bands at 40 k-points): 26 s on 4 vCPUs (AMD EPYC).", "r²SCAN single point with band energies, 6 runs (10 atoms, 196 k-points): from 10 s (bands at 228 k-points) to 28 s (bands at 320 k-points) on 16 vCPUs (AMD EPYC), summing to 2.0 min.", "BoltzTraP2, band interpolation and Boltzmann transport, 4 runs (10 atoms): from 6 s (4 bands, 40 irreducible k-points) to 10 s (5 bands, 594 irreducible k-points) on 4 vCPUs, summing to 29 s.", "Together these used 36 vCPU-minutes."]}}